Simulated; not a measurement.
{"formula": "NbNiSi2", "space_group": "P4/nmm", "property": "electric field gradients and quadrupole couplings", "method": {"name": "r²SCAN", "program": "our DFT code", "known_error": "In our tests on 74 crystals, none a known magnet or with a U, 83 quadrupole couplings lay typically 10% from the measured ones, but small ones can be far off, and in four salts with nearly degenerate d orbitals Fe's Mössbauer splittings were mostly 1.6 to 3 times too large."}, "notes": ["The gradients are for atoms at rest. Vzz is the tensor's principal value of largest size. A coupling is the size of eQVzz/h, for the isotope's tabulated quadrupole moment Q (Stone, IAEA, INDC(NDS)-0833, 2021). A site's number counts its element's sites in the structure's order.", "The gradient at Ni is less sure than the known error says. In our repeats of gradients over 0.3 × 10²¹ V/m² that passed our other checks, our DFT code's and VASP's sizes differed by over a quarter at 17 of 48 sites of Ni and 12 of 44 of Ir, against 4% of all others.", "The gradients are those of the magnetic state, whose order, uneven filling of the orbitals or slight distortion can give a site a gradient or an asymmetry that the structure's symmetry forbids. Where it makes a site's atoms differ, the largest is given. An NQR line leaves out the hyperfine field of that order, which would split it.", "The remaining notes are on the crystal's structure and ground state.", "r²SCAN can give a metal moments that are too large, or that the real one lacks, and can choose the wrong order."], "caution": "Some of these results are doubtful; see the notes after them.", "values": {"sites": {"Nb": {"Vzz_1e21_V_per_m2": -3.47, "asymmetry": 0.0, "Vzz_axis": "along c", "isotope": "93Nb", "quadrupole_coupling_size_MHz": 26.9, "highest_NQR_line_MHz": 4.48}, "Ni": {"Vzz_1e21_V_per_m2": 1.82, "asymmetry": 0.0, "isotope": "61Ni", "quadrupole_coupling_size_MHz": 7.12, "highest_NQR_line_MHz": 3.56}, "Si1": {"Vzz_1e21_V_per_m2": -3.8, "asymmetry": 0.0}, "Si2": {"Vzz_1e21_V_per_m2": 2.39, "asymmetry": 0.0}}}, "structure": {"origin_choice": 2, "cell": {"a": 3.559, "c": 8.672}, "sites": [["Nb", "2c", 0.25, 0.25, 0.2706], ["Ni", "2a", 0.75, 0.25, 0], ["Si", "2b", 0.75, 0.25, 0.5], ["Si", "2c", 0.25, 0.25, 0.8326]], "relaxed_in": "r²SCAN", "starting_structure": "a calculated one from the Alexandria database"}, "ground_state": {"method": "r²SCAN", "program": "our DFT code", "energy_above_hull_meV_per_atom": 29, "magnetic_order": "antiferromagnetic", "kind_of_order_is_decided_in_this_method": false}, "notes_on_the_results": {"notes": ["By Löwdin's projections, Nb's d orbitals hold 4.60 electrons, and dxy + dx²−y² − (dxz + dyz)/2 − dz² is −0.01, with z along the axis of Vzz. These counts move charge from anions to cations, so they compare only between sites with like neighbours, and to about 0.03 electron. A positive imbalance makes Vzz more positive, but uneven p orbitals, which aren't counted, often outweigh it.", "At Ni, Si1 and Si2, a coarser mesh of k-points may change the gradient by up to a quarter, or by 0.04 × 10²¹ V/m² where it is small.", "The remaining notes are on the crystal's structure and ground state.", "The magnetic order is undecided, since the lowest states are too close to rank with confidence."]}, "run_times": {"this_property": ["Our DFT code, r²SCAN single point with electric field gradients, 2 runs (16 atoms, spin-polarised): 23 s (392 k-points) and 25 s (900 k-points) on 16 vCPUs (AMD EPYC).", "Our DFT code, r²SCAN single point (16 atoms, 392 k-points, spin-polarised): 26 s on 16 vCPUs (AMD EPYC).", "Together these used 20 vCPU-minutes."]}}